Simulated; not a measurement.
{"formula": "Sr2Fe(BO3)2", "space_group": "C2/m", "property": "electric field gradients and quadrupole couplings", "method": {"name": "r²SCAN+U (U = 2.5 eV on Fe)", "program": "dft", "known_error": "In our tests on 74 crystals, none a known magnet or with a U, 83 quadrupole couplings lay typically 10% from the measured ones, but small ones can be far off, and in four salts with nearly degenerate d orbitals Fe's Mössbauer splittings were mostly 1.6 to 3 times too large."}, "notes": ["The gradients are for atoms at rest. Vzz is the tensor's principal value of largest size. A coupling is the size of eQVzz/h, for the isotope's tabulated quadrupole moment Q (Stone, IAEA, INDC(NDS)-0833, 2021). A site's number counts its element's sites in the structure's order.", "The gradients are those of the magnetic state, whose order, uneven filling of the orbitals or slight distortion can give a site a gradient or an asymmetry that the structure's symmetry forbids. Where it makes a site's atoms differ, the largest is given. An NQR line leaves out the hyperfine field of that order, which would split it.", "The remaining notes are on the crystal's structure and ground state.", "In our tests on oxides, the gap in r²SCAN with a U missed measured ones by 0.5 eV on average, and was about as often too wide as too narrow.", "r²SCAN+U can choose the wrong magnetic order, or give one to a crystal that really has none."], "caution": "The crystal's structure or ground state is in some doubt; see the notes after the results.", "structure": {"cell": {"a": 9.216, "b": 5.114, "c": 6.188, "beta": 118.74}, "sites": [["Sr", "4i", 0.2085, 0, 0.69], ["Fe", "2a", 0, 0, 0], ["B", "4i", 0.4449, 0, 0.2406], ["O", "4i", 0.2786, 0, 0.161], ["O", "8j", 0.0319, 0.2678, 0.2785]], "relaxed_in": "r²SCAN+U (U = 2.5 eV on Fe)", "starting_structure": "a calculated one from the Alexandria database"}, "values": {"sites": {"Sr": {"Vzz_1e21_V_per_m2": 4.32, "asymmetry": 0.28, "isotope": "87Sr", "quadrupole_coupling_size_MHz": 31.8, "highest_NQR_line_MHz": 5.27}, "Fe": {"Vzz_1e21_V_per_m2": 16.6, "asymmetry": 0.42}, "B": {"Vzz_1e21_V_per_m2": 2.67, "asymmetry": 0.09, "Vzz_axis": "at 89° to its shortest bond (to O)", "isotope": "11B", "quadrupole_coupling_size_MHz": 2.62, "highest_NQR_line_MHz": 1.31}, "O1": {"Vzz_1e21_V_per_m2": -7.15, "asymmetry": 0.73, "isotope": "17O", "quadrupole_coupling_size_MHz": 4.42, "highest_NQR_line_MHz": 1.22}, "O2": {"Vzz_1e21_V_per_m2": -6.34, "asymmetry": 0.59, "isotope": "17O", "quadrupole_coupling_size_MHz": 3.93, "highest_NQR_line_MHz": 1.11}}}, "ground_state": {"method": "r²SCAN+U", "program": "dft", "energy_above_hull_meV_per_atom": 0, "magnetic_order": "antiferromagnetic"}, "notes_on_the_results": {"notes": ["By Löwdin's projections, B's p orbital along the axis of Vzz holds 0.55 electrons, and the two across it 0.65 each on average. These counts move charge from anions to cations, so they compare only between sites with like neighbours, and to about 0.03 electron. In our tests an imbalance of under 0.2 electron followed the gradient poorly.", "The remaining notes are on the crystal's structure and ground state.", "The lowest calculated mixture of competing phases rests on the fitted energy of Fe, with which that metal's compounds are usually off by 0.1 eV for each of its atoms, and seldom by over 0.3. Alloys and other metal-rich compounds of Fe are left out in r²SCAN+U, and one of them might lower the mixture.", "The electrons with a U may settle in several states, and this is the lowest that a search found in this cell."]}, "run_times": {"this_property": ["r²SCAN+U single point with electric field gradients (22 atoms, 150 k-points, spin-polarised): 37 s on 16 vCPUs (AMD EPYC).", "r²SCAN+U single point (22 atoms, 150 k-points, spin-polarised): 57 s on 16 vCPUs (AMD EPYC).", "Together these used 25 vCPU-minutes."]}}